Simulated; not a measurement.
{"formula": "Y5Ge2Bi2", "space_group": "Cmce", "property": "optical response and colour of a metal", "method": {"name": "r²SCAN+rVV10", "program": "dft", "known_error": "In our tests on 21 metals, its reflectance near 633 nm missed the measured one by 4 percentage points in the median, but by 19 to 28 in copper, TiN and AuAl₂, and in an earlier test by 38 in VN."}, "notes": ["The spectrum is that of independent particles, without local fields or spin–orbit coupling. The free electrons' damping isn't calculated, but taken as 0.1 eV. The transitions between bands are smeared by 0.1 eV, and their lifetimes, which would smooth peaks and dips, are left out.", "A reflectance is a flat surface's at normal incidence, and the colour is that of its mirror reflection in daylight. They and ε are means over polarisations. The film is free-standing and has that mean ε, and the sunlight is AM1.5G. The sphere is far smaller than the wavelength, and a value for a range is a mean over photon energy. The dip is the lowest clear local minimum from 390 to 750 nm, and its place is only rough.", "The lowest plasmon is taken as the first energy at which ε₁ rises through zero with an ε₂ under 2, or under 5 if that zero is sharp. The strongest peak of energy loss can lie far higher. Over 8 eV ε₁ often grazes zero, so the plasmon can be many eV wide, and another zero could have counted. Its energy hasn't been tested against measurement."], "values": {"unscreened_plasma_energy_of_free_electrons_eV": 1.74, "least_unscreened_plasma_energy_over_polarisations_eV": 1.29, "polarisation_of_plasmon_and_onset": "along b", "lowest_plasmon_eV": 14.54, "interband_onset_eV": null, "reflectance_percent": {"450 nm": 38, "550 nm": 43, "633 nm": 45, "650 nm": 45}, "permittivity_at_633_nm": {"ε1": 6.5, "ε2": 16}, "dip_in_reflectance": {"wavelength_nm": 430, "reflectance_percent": 37}, "interband_ε2": {"0.5 eV": 27, "0.75 eV": 18, "1 eV": 19, "1.25 eV": 14, "1.5 eV": 15, "2 eV": 15, "3 eV": 10, "5 eV": 10}, "colour_CIELAB": {"L*": 71, "a*": 0, "b*": 6, "C*": 6}, "sunlight_absorbed_by_an_opaque_piece_percent": 56, "daylight_through_a_10_nm_film_percent": 32, "width_of_hyperbolic_range_eV": 0.0, "absorption_of_a_small_sphere_in_water_um2_per_um3": {"400 to 700 nm": 14, "700 to 1350 nm": 5.4}, "mean_interband_ε2_from_800_to_2500_nm": 17}, "structure": {"cell": {"a": 15.25, "b": 7.982, "c": 7.998}, "sites": [["Y", "4a", 0, 0, 0], ["Y", "16g", 0.1238, 0.1604, 0.3396], ["Ge", "8f", 0, 0.1439, 0.6424], ["Bi", "8d", 0.2054, 0, 0]], "relaxed_in": "r²SCAN+rVV10", "starting_structure": "a calculated one from the Alexandria database"}, "ground_state": {"method": "r²SCAN+rVV10", "program": "dft", "energy_above_hull_meV_per_atom": 5, "magnetic_order": "none"}, "notes_on_the_results": {"notes": ["The free electrons' plasma energy is 1.74 eV (1.3 along a, 1.9 along b and 1.9 along c). The plasmon is given for light polarised along b, where the crystal conducts best. That polarisation's ε₁ first rises through zero at 0.56 eV, but with an ε₂ of 26 that is too damped to count as a plasmon. The lowest zero that is sharp, or has little loss, is the plasmon at 14.54 eV.", "For light polarised along b, the ε₂ of the transitions between bands is already over 1 at 0.3 eV, the lowest energy that is looked at, so no onset is given. A clear window, in which it stays under 1 just above the plasmon, is looked for only where the plasmon lies under 5 eV.", "At 633 nm, depending on the polarisation, it reflects 48% along a, 44% along b and 41% along c, a contrast of 7 points.", "The absorption of a small sphere of it in water has no strong, clear peak between 0.5 and 5 eV, but rises to 49 μm² per μm³ by 5 eV. The sphere's plasmon needs ε₁ near −3.5 and a small ε₂.", "From 0.3 eV, the lowest energy that is looked at, to 0.55 eV, ε₁ is negative for one polarisation and positive for another, and that is the widest of several such stretches. But to count as hyperbolic it has to be larger in size than ε₂ in both, and no such range is 0.05 eV wide. Within that stretch it comes nearest at 0.37 eV, where ε is 12 + 37i along a, −13 + 43i along b and −6.5 + 34i along c."]}, "run_times": {"this_property": ["r²SCAN+rVV10 single point with independent-particle optics (18 atoms, 144 k-points, 36-point k-mesh for the optics, 297 bands, k·p interpolation between the k-points): 63 s on 16 vCPUs (AMD EPYC)."]}}